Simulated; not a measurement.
{"formula": "Cr2SnTeO8", "space_group": "Cmmm", "property": "lattice thermal conductivity", "of": {"temperature_K": 300}, "method": {"name": "the phonons' Boltzmann equation with three-phonon, four-phonon and isotope scattering but none by spins, and wave-like tunnelling between branches, on forces from r²SCAN+U", "program": "The DFT code, phono3py 4.13 and FourPhonon 1.3, with our own scripts for the force constants", "known_error": "In our test of r²SCAN near 300 K on 44 crystals that are bonded in three dimensions, it lay typically 13% above single crystals' measured values and 50% above polycrystals', and one in ten was off by a factor of 2. None of those was a metal or a magnet, or held hydrogen."}, "notes": ["The conductivity is a mean over directions, for the perfect lattice as it is at 0 K, whether or not that survives to this temperature.", "The force constants were fitted to the forces in 58 randomly displaced supercells, with Born charges found by perturbation theory with PBEsol+U, on the crystal as relaxed in that, with a U of 2.8 eV on Cr.", "The strongest bonds set the cubic forces' share, which says little of a loosely held atom.", "The carriers' medians are weighted by the heat that each mode carries, and that of the free path needn't be the product of the other two. These medians follow whichever modes still carry the heat, so more scattering can raise them.", "Branches are counted from the lowest at each wavevector.", "The phonons' mesh has 686 wavevectors, and a listed mode's share of the heat is that of all its equivalent wavevectors together. The modes nearest Γ also stand for the longer waves that the mesh misses, so their shares, and those of the lowest frequencies, depend on the mesh.", "Tunnelling between branches is in the conductivity, and is left out of the shares of the heat and of the medians.", "The grains' walls are taken to scatter every phonon. The values by axis within one grain include tunnelling.", "The crystal is taken as perfectly ordered, and any mixing of its elements on one kind of site, as in a solid solution, would usually lower the conductivity, and greatly if their masses differ widely.", "An element's sites are numbered in the order in which the structure lists them.", "The heat capacity and the diffusivity too are the vibrations' alone.", "Wavevectors q are in the reciprocal axes of the conventional cell.", "The values leave out spin–orbit coupling.", "The remaining notes are on the crystal's structure and ground state.", "In our tests on oxides, the gap in r²SCAN with a U missed measured ones by 0.5 eV on average, and was about as often too wide as too narrow.", "r²SCAN+U can choose the wrong magnetic order, or give one to a crystal that really has none."], "values": {"conductivity_W_per_m_K": 35, "conductivity_by_axis_W_per_m_K": {"a": 34, "b": 26, "c": 47}, "isotopically_pure_conductivity_W_per_m_K": 37, "conductivity_in_100_nm_grains_W_per_m_K": 18, "conductivity_by_axis_within_one_100_nm_grain_W_per_m_K": {"a": 16, "b": 13, "c": 24}, "frequency_below_which_heat_is_carried_in_100_nm_grains_cm-1": {"50%": 141, "90%": 302}, "percent_of_heat_by_the_lowest_three_branches_in_100_nm_grains": 52, "lattice_thermal_diffusivity_mm2_per_s": 13, "isochoric_heat_capacity_MJ_per_m3_K": 2.72, "heat_carriers": {"median_free_path_nm": 100, "median_speed_km_per_s": 4.1, "median_lifetime_ps": 21, "percent_of_heat_capacity_that_carries_half_the_heat": 1.3}, "frequency_below_which_heat_is_carried_cm-1": {"50%": 97, "90%": 242}, "percent_of_heat_by_frequency_cm-1": {"0 to 50": 15, "50 to 100": 36, "100 to 150": 23, "150 to 200": 10, "200 to 250": 6, "250 to 300": 4, "300 to 350": 2, "over 350": 3}, "percent_of_heat_by_branch": {"1": 26, "2": 23, "3": 21, "4": 10, "5": 3, "6": 3, "7 to 36": 14}, "modes_that_carry_the_most_heat": [{"branch": 3, "at": "q = (0, 0, 1/7)", "equivalent_wavevectors": 2, "frequency_cm-1": 67, "speed_km_per_s": 8.6, "lifetime_ps": 98, "percent_of_heat": 3.6}, {"branch": 3, "at": "q = (1/7, 1/7, 1/7)", "equivalent_wavevectors": 8, "frequency_cm-1": 98, "speed_km_per_s": 7.5, "lifetime_ps": 26, "percent_of_heat": 2.1}, {"branch": 3, "at": "q = (1/7, 1/7, 0)", "equivalent_wavevectors": 4, "frequency_cm-1": 71, "speed_km_per_s": 7.5, "lifetime_ps": 43, "percent_of_heat": 2.0}, {"branch": 2, "at": "q = (0, 0, 1/7)", "equivalent_wavevectors": 2, "frequency_cm-1": 36, "speed_km_per_s": 4.6, "lifetime_ps": 180, "percent_of_heat": 1.9}, {"branch": 2, "at": "q = (1/7, 0, 0)", "equivalent_wavevectors": 2, "frequency_cm-1": 34, "speed_km_per_s": 4.5, "lifetime_ps": 190, "percent_of_heat": 1.9}, {"branch": 1, "at": "q = (0, 0, 1/7)", "equivalent_wavevectors": 2, "frequency_cm-1": 32, "speed_km_per_s": 4.1, "lifetime_ps": 220, "percent_of_heat": 1.9}, {"branch": 2, "at": "q = (0, 1/7, 0)", "equivalent_wavevectors": 2, "frequency_cm-1": 30, "speed_km_per_s": 4.1, "lifetime_ps": 220, "percent_of_heat": 1.8}, {"branch": 1, "at": "q = (0, 1/7, 1/7)", "equivalent_wavevectors": 4, "frequency_cm-1": 41, "speed_km_per_s": 4.3, "lifetime_ps": 120, "percent_of_heat": 1.8}], "heat_capacity_weighted_anharmonic_linewidth_percent_of_frequency": 0.64, "cubic_forces_at_classical_thermal_displacements_percent_of_harmonic": 13, "four_phonon_percent_of_heat_carrying_phonons_scattering": 4, "tunnelling_percent_of_conductivity": 1}, "structure": {"cell": {"a": 6.409, "b": 6.563, "c": 6.199}, "sites": [["Cr", "4k", 0, 0, 0.2492], ["Sn", "2b", 0.5, 0, 0], ["Te", "2c", 0.5, 0, 0.5], ["O", "4g", 0.1885, 0, 0], ["O", "4h", 0.2008, 0, 0.5], ["O", "8n", 0, 0.3051, 0.2651]], "relaxed_in": "r²SCAN+U (U = 1 eV on Cr)", "starting_structure": "a calculated one from the Alexandria database"}, "ground_state": {"method": "r²SCAN+U", "program": "dft", "energy_above_hull_meV_per_atom": 44, "magnetic_order": "antiferromagnetic"}, "notes_on_the_results": {"notes": ["The forces are those of the antiferromagnetic state that was calculated, at 0 K. Its spins then have less symmetry than the crystal, so the fit averages the force constants over their domains, and misses the harmonic forces by 0.9%. Heat that the spins carry is left out, and so is their scattering of phonons. That scattering would lower the lattice's part, above all where the spins are disordered. In our test at 300 K, MnF₂, MnO and MnTe, and NiO and Fe₂O₃ with a U, came out at 0.7 to 1.4 times their measured conductivities, but Cr₂O₃ at 3.4 times.", "The conductivity would be 4% higher without four-phonon scattering, and unchanged in the relaxation-time approximation.", "Our own correction for the longest sound waves, which phono3py's mesh samples poorly, gives 13% of the conductivity.", "By the fitted force constants, the lowest optical mode at Γ is 121 cm⁻¹, with 100% of its kinetic energy on O (47% on O3 and 29% on O2); and the lowest mode of the waves that double the cell, at the zone-boundary point q = (1, 0, 0), is 94 cm⁻¹, moving the atoms mostly along b, with 73% of its kinetic energy on Sn and 17% on O. A mode can be low because its atoms are heavy, so these shares needn't show which atom is held most loosely.", "A separate calculation of its harmonic spectrum, by frozen waves, found no imaginary mode at its own wavevectors."]}, "run_times": {"this_property": ["Drawing of randomly displaced supercells: 3 s on 4 vCPUs (Intel Xeon).", "r²SCAN+U single point, 31 runs (spin-polarised): from 40 s (72 atoms, 2×2×2 k-mesh) to 15 min (120 atoms, 2×2×2 k-mesh) on 4 vCPUs, summing to 86 min.", "r²SCAN+U single point, 24 runs (spin-polarised): from 33 s (72 atoms, 2×2×2 k-mesh) to 2.3 min (120 atoms, 12 k-points) on 16 vCPUs, summing to 27 min.", "r²SCAN+U single point, 7 runs (spin-polarised): from 4 s (96 atoms, 2×2×2 k-mesh) to 5 s (120 atoms, 6 k-points) on one H100 GPU, summing to 30 s.", "PBEsol+U single point, 2 runs (24 atoms, spin-polarised): 9 s (32 k-points) and 88 s (144 k-points) on 4 vCPUs (AMD EPYC).", "PBEsol+U single point (24 atoms, 192 k-points, spin-polarised): 18 s on 16 vCPUs (Intel Xeon).", "PBEsol+U relaxation (24 atoms, 80 k-points, spin-polarised, 5 steps): 18 s on 16 vCPUs (Intel Xeon).", "PBEsol+U single point with band energies, 2 runs (24 atoms, 144 k-points, spin-polarised): 28 s (bands at 25 k-points) and 61 s (bands at 132 k-points) on 4 vCPUs.", "PBEsol+U DFPT permittivity and Born charges with their ground state (24 atoms, 96 k-points, 96-point k-mesh for the field's response in a reduced basis, spin-polarised): 3.7 min on one H100 GPU.", "phono3py and FourPhonon, phonon Boltzmann transport with three-phonon scattering and randomly sampled four-phonon processes, after a fit of force constants to given forces (12 atoms, 686 three-phonon q-points): 5.0 min on 16 vCPUs (AMD EPYC).", "Together these used 15 vCPU-hours and 4.2 min of an H100."]}}